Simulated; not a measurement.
{"formula": "Mg3PtAl3Si2", "space_group": "P-62m", "property": "Bader charges", "method": {"name": "r²SCAN, with Bader's analysis of the density", "program": "our DFT code", "known_error": "In our tests on over 100 crystals, our DFT code's and VASP's mean charges of an element differed by 0.01 e in the median, and by about 0.3 e at most, in perchlorates, where our DFT code's match a calculation with all the electrons."}, "notes": ["A Bader charge is not an oxidation state: in a salt it's usually smaller, and in an alloy it also counts how the atoms share the space.", "Our own script averages the atoms' charges, and gives any maximum of the density on a bond between two like atoms of a non-metal or metalloid to those atoms.", "Electrons between the atoms, as in an electride, count as an atom's unless the density has a maximum there.", "The values leave out spin–orbit coupling."], "values": {"mean_charges_e": {"Mg": 1.62, "Pt": -4.27, "Al": 1.67, "Si": -2.8}, "mean_basin_volumes_Å3": {"Mg": 6.1, "Pt": 39.1, "Al": 8.6, "Si": 35.5}}, "structure": {"cell": {"a": 6.689, "c": 3.978}, "sites": [["Mg", "3f", 0.405, 0, 0], ["Pt", "1a", 0, 0, 0], ["Al", "3g", 0.7525, 0, 0.5], ["Si", "2d", "1/3", "2/3", 0.5]], "relaxed_in": "r²SCAN", "starting_structure": "a calculated one from the Alexandria database"}, "ground_state": {"method": "r²SCAN", "program": "our DFT code", "energy_above_hull_meV_per_atom": 0, "magnetic_order": "none"}, "run_times": {"this_property": ["Our DFT code, r²SCAN single point with Bader charges (9 atoms, 832 k-points): 24 s on 4 vCPUs (AMD EPYC)."]}}